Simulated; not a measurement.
{"formula": "BaNd2MnS5", "space_group": "I4/mcm", "property": "magnetic ordering temperature, exchange couplings and magnons", "method": {"name": "r²SCAN linear response, with a classical Monte Carlo", "program": "Our DFT code and UppASD 6.0.2", "known_error": "On insulators it came within a fifth of the measured ordering temperature for 10 of 16 in our first test, but within a quarter for only 3 of 11 in a second, where it gave 0.5 to 5 times the measured one."}, "notes": ["The spins are turned slightly, with all the electrons free to relax, and the energy is mapped on E = −Σ J e·e over pairs of unit vectors, so a positive J favours parallel spins.", "The magnons are from linear spin-wave theory without anisotropy.", "The response is on a k-mesh of 75 points, with 192 empty bands and a smearing of 0.05 eV.", "The Curie–Weiss temperature is much rougher than an ordering temperature, and can have the wrong sign where couplings compete.", "A coupling's neighbours are the number of such pairs that an atom of its first site has, on average.", "With the same couplings, quantum spins S would have mean-field and Curie–Weiss temperatures (S + 1)/S times as large as these classical ones.", "For Cr, Mn, Fe and Ni, r²SCAN's couplings are about 1.1 to 1.7 times too strong (judging by Alaei et al., arXiv:2504.15764). Classical spins order too low, which partly hides that in the temperature.", "The remaining notes are on the crystal's structure and ground state.", "Nd is calculated as trivalent, with its 4f electrons held in the core, so their moment and levels are left out. Its PAW file is pslibrary's, regenerated with an added f projector that was set by agreement with VASP.", "r²SCAN can choose the wrong magnetic order, or give one to a crystal that really has none."], "caution": "Some of these results are doubtful; see the notes after them.", "values": {"neel_temperature_without_4f_moments_K": 78, "mean_field_temperature_without_4f_moments_K": 108, "curie_weiss_temperature_without_4f_moments_K": -107, "model_keeps_the_order": true, "magnon_bandwidth_meV": 11, "fastest_magnon_speed_km_per_s": 8.7, "slowest_magnon_speed_km_per_s": 4.9, "mean_spins_with_what_they_induce_μB": {"Mn": 4.96}, "chief_couplings": [{"pair": "Mn–Mn", "distance_Å": 5.59, "neighbours": 4, "spins": "opposed", "J_meV": -3.2}, {"pair": "Mn–Mn", "distance_Å": 6.89, "neighbours": 2, "spins": "opposed", "J_meV": -6.99}, {"pair": "Mn–Mn", "distance_Å": 10.49, "neighbours": 8, "spins": "opposed", "J_meV": -0.27}]}, "structure": {"cell": {"a": 7.911, "c": 13.772}, "sites": [["Ba", "4a", 0, 0, 0.25], ["Nd", "8h", 0.1618, 0.6618, 0], ["Mn", "4b", 0, 0.5, 0.25], ["S", "4c", 0, 0, 0], ["S", "16l", 0.1509, 0.6509, 0.3668]], "relaxed_in": "r²SCAN", "starting_structure": "a measured one from the Crystallography Open Database"}, "ground_state": {"method": "r²SCAN", "program": "our DFT code", "energy_above_hull_meV_per_atom": 8, "magnetic_order_without_4f_moments": "antiferromagnetic"}, "notes_on_the_results": {"notes": ["In this calculation it is an insulator. The 4f spins of Nd are left out, since those electrons are held in the core. So these results are for the other spins alone. In the real crystal the 4f spins couple to those, which can change the order, its temperature and its magnons, most where the other spins' own couplings are weak.", "All of one atom's couplings add up to: Mn +28.0 meV. In such a sum each counts as positive where it favours this order. The model fades them out between 7 and 14 Å, and each sum is of the faded ones, though the chief couplings are given whole. In the model, parallel spins lie 28 meV per spin above this order, with the structure held.", "In the model this order is stable against every small turn, so no spiral, canting or other order lies lower.", "In our tests this response put near neighbours' couplings up to about 4 meV too far in favour of the order that it started from. With couplings as weak as these, that can decide whether the order is stable, and raise its temperature and its magnons' energies and speeds.", "The remaining notes are on the crystal's structure and ground state.", "Without a U, the gap in r²SCAN of a compound with moments on an open d shell can be several times too narrow."]}, "run_times": {"this_property": ["Our DFT code, r²SCAN single point (18 atoms, 32 k-points, spin-polarised, light settings): 27 s on 4 vCPUs (AMD EPYC).", "Our DFT code, r²SCAN single point with exchange couplings (18 atoms, 75 k-points, spin-polarised): 2.6 min on 16 vCPUs (AMD EPYC).", "UppASD, classical Heisenberg Monte Carlo temperature scan with the model's ground state and spin waves (2 spins and 48 couplings per cell, supercells of some thousands of spins): 28 s on 16 vCPUs (AMD EPYC).", "Together these used 51 vCPU-minutes."]}}